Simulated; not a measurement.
{"material": "amorphous Al₀.₆Si₀.₄O₁.₂₄N₀.₃₁ on GaN", "family": "amorphous insulators on GaN and silicon carbide", "design": {"channel": "GaN", "host": "Al", "guest": "Si", "share": 0.4, "nitrogen": 0.2}, "what": "one periodic stack of amorphous Al₀.₆Si₀.₄O₁.₂₄N₀.₃₁ and GaN(0001), with two interfaces", "formula": "Al32Ga120H18N138O72Si21", "method": "Quenched from the melt with the learned potential PET-MAD, and partly relaxed in r²SCAN with the channel's inner planes held. The barriers use this stack's line-up, HSE06 edges for the channel, and dielectric-dependent PBE0 edges for the vibrating glass. The channel is two mirrored halves, whose backs are capped with hydrogen and face each other across a gap.", "check_against_measurements": {"summary": "Barriers for holes were compared with 18 photoemission values from three groups, mostly of simple oxides on GaN. A change of insulator within one group's values was 0.63 eV off, against 1.03 eV for predicting no change, but among the metal oxides alone it was hardly better than predicting no change. Barriers for electrons failed the same check (1.6 eV off, no better than no change), and oxynitrides, the interface's own dipole and the other properties are unchecked.", "properties": {"barrier for holes": {"bar": "missed, with an error in a change of 0.63 eV, where 0.5 was allowed and predicting no change gives 1.03", "least_change_taken_as_resolved": "0.65 eV"}}, "failed": {"barrier for electrons": "an error in a change of 1.63 eV, against a bar of 0.50 and 1.60 for predicting no change"}}, "known_limit": "Against 12 measured cases on GaN and SiC, ten of this method's conduction edges were within about 0.8 eV, as often high as low. MgO's was about 3 eV too low, and that of an oxide of Al and Ti 1.5 eV too high. So a change in the barrier for electrons between insulators was no better than predicting none.", "caveats": ["By our own rule, a cell is partly crystallised if its cations' strongest Bragg peak is over half a perfect crystal's. Glassy ones have 0.15 to 0.4 of it, and some lie between.", "The hybrid's gaps of these glasses can miss those of real films by about 2 eV either way. Silica's is 9.9 eV against a measured 8.9 (Afanas'ev and Stesmans, 2000), and MgO's barriers on GaN are 2.3 eV for holes and 0.1 for electrons, against a measured 1.2 and 2.8 (Supardan and colleagues, 2019)."], "against_photoemission": "This very pair wasn't compared. In the check's Al₂O₃ on GaN, the insulator's conduction edge over the channel's valence edge is 0.13 eV above the median of 3 series of measurements (whose values span 0.8 eV), and the barrier for holes is within 0.1 eV of the median of 2 series of measurements (whose values span 0.8 eV). In the check's Al₀.₆₄Ti₀.₃₆O₁.₆₈ on GaN, the insulator's conduction edge over the channel's valence edge is 1.55 eV above one group's measured value, and the barrier for holes is 0.66 eV above one group's measured value. Nitrogen moves the valence edge, and this design may miss by another amount.", "quench_ps": 13.8, "partly_crystallised": false, "strongest_bragg_peak_of_the_cations": 0.167, "barriers_ev": {"electrons": 2.785, "holes": 0.733}, "r2scan_gap_at_one_k_point_ev": 0.57, "largest_force_left_ev_angstrom": 0.108, "structure_from_learned_potential": {"lattice_angstrom": [[9.567, 5.524, 0.0], [-9.567, 5.524, 0.0], [0.0, 0.0, 47.624]], "sites_fractional": [["Ga", 0.0106, 0.5136, 0.5878], ["Ga", 0.1664, 0.8372, 0.5886], ["Ga", 0.9993, 0.0019, 0.5886], ["Ga", 0.1637, 0.3364, 0.5862], ["Ga", 0.341, 0.68, 0.5913], ["Ga", 0.3313, 0.1719, 0.5892], ["Ga", 0.4976, 0.5026, 0.5879], ["Ga", 0.6654, 0.8342, 0.5891], ["Ga", 0.502, 0.9999, 0.5893], ["Ga", 0.6563, 0.3371, 0.5882], ["Ga", 0.8315, 0.6674, 0.5896], ["Ga", 0.8321, 0.1789, 0.587], ["N", 0.1735, 0.675, 0.5742], ["N", 0.3356, 0.0061, 0.5768], ["N", 0.1619, 0.1673, 0.5749], ["N", 0.3318, 0.506, 0.5771], ["N", 0.5051, 0.8381, 0.5745], ["N", 0.4927, 0.3379, 0.5736], ["N", 0.6664, 0.6681, 0.5756], ["N", 0.8335, 0.0068, 0.578], ["N", 0.6631, 0.1716, 0.5747], ["N", 0.8348, 0.5022, 0.5772], ["N", 0.9953, 0.8356, 0.5758], ["N", 0.0014, 0.3421, 0.5744], ["Ga", 0.1684, 0.6679, 0.5342], ["Ga", 0.3343, 0.0009, 0.5351], ["Ga", 0.1665, 0.1663, 0.534], ["Ga", 0.3338, 0.5021, 0.5349], ["Ga", 0.5001, 0.8337, 0.5343], ["Ga", 0.4989, 0.3337, 0.5336], ["Ga", 0.6668, 0.6668, 0.5345], ["Ga", 0.8331, 0.0004, 0.535], ["Ga", 0.6652, 0.1667, 0.5342], ["Ga", 0.8336, 0.5001, 0.535], ["Ga", 0.9994, 0.8332, 0.5345], ["Ga", 0.0001, 0.3347, 0.5337], ["N", 0.0, 0.5, 0.5212], ["N", 0.1667, 0.8333, 0.5212], ["N", 0.0, 0.0, 0.5212], ["N", 0.1667, 0.3333, 0.5212], ["N", 0.3333, 0.6667, 0.5212], ["N", 0.3333, 0.1667, 0.5212], ["N", 0.5, 0.5, 0.5212], ["N", 0.6667, 0.8333, 0.5212], ["N", 0.5, 0.0, 0.5212], ["N", 0.6667, 0.3333, 0.5212], ["N", 0.8333, 0.6667, 0.5212], ["N", 0.8333, 0.1667, 0.5212], ["Ga", 0.0, 0.5, 0.4801], ["Ga", 0.1667, 0.8333, 0.4801], ["Ga", 0.0, 0.0, 0.4801], ["Ga", 0.1667, 0.3333, 0.4801], ["Ga", 0.3333, 0.6667, 0.4801], ["Ga", 0.3333, 0.1667, 0.4801], ["Ga", 0.5, 0.5, 0.4801], ["Ga", 0.6667, 0.8333, 0.4801], ["Ga", 0.5, 0.0, 0.4801], ["Ga", 0.6667, 0.3333, 0.4801], ["Ga", 0.8333, 0.6667, 0.4801], ["Ga", 0.8333, 0.1667, 0.4801], ["N", 0.1667, 0.6667, 0.4666], ["N", 0.3333, 1.0, 0.4666], ["N", 0.1667, 0.1667, 0.4666], ["N", 0.3333, 0.5, 0.4666], ["N", 0.5, 0.8333, 0.4666], ["N", 0.5, 0.3333, 0.4666], ["N", 0.6667, 0.6667, 0.4666], ["N", 0.8333, 1.0, 0.4666], ["N", 0.6667, 0.1667, 0.4666], ["N", 0.8333, 0.5, 0.4666], ["N", 0.0, 0.8333, 0.4666], ["N", 1.0, 0.3333, 0.4666], ["Ga", 0.1667, 0.6667, 0.4255], ["Ga", 0.3333, 1.0, 0.4255], ["Ga", 0.1667, 0.1667, 0.4255], ["Ga", 0.3333, 0.5, 0.4255], ["Ga", 0.5, 0.8333, 0.4255], ["Ga", 0.5, 0.3333, 0.4255], ["Ga", 0.6667, 0.6667, 0.4255], ["Ga", 0.8333, 1.0, 0.4255], ["Ga", 0.6667, 0.1667, 0.4255], ["Ga", 0.8333, 0.5, 0.4255], ["Ga", 0.0, 0.8333, 0.4255], ["Ga", 1.0, 0.3333, 0.4255], ["N", 0.0, 0.5, 0.4121], ["N", 0.1667, 0.8333, 0.4121], ["N", 0.0, 0.0, 0.4121], ["N", 0.1667, 0.3333, 0.4121], ["N", 0.3333, 0.6667, 0.4121], ["N", 0.3333, 0.1667, 0.4121], ["N", 0.5, 0.5, 0.4121], ["N", 0.6667, 0.8333, 0.4121], ["N", 0.5, 0.0, 0.4121], ["N", 0.6667, 0.3333, 0.4121], ["N", 0.8333, 0.6667, 0.4121], ["N", 0.8333, 0.1667, 0.4121], ["Ga", 0.0, 0.5, 0.371], ["Ga", 0.1667, 0.8333, 0.371], ["Ga", 0.0, 0.0, 0.371], ["Ga", 0.1667, 0.3333, 0.371], ["Ga", 0.3333, 0.6667, 0.371], ["Ga", 0.3333, 0.1667, 0.371], ["Ga", 0.5, 0.5, 0.371], ["Ga", 0.6667, 0.8333, 0.371], ["Ga", 0.5, 0.0, 0.371], ["Ga", 0.6667, 0.3333, 0.371], ["Ga", 0.8333, 0.6667, 0.371], ["Ga", 0.8333, 0.1667, 0.371], ["N", 0.1667, 0.6667, 0.3576], ["N", 0.3333, 1.0, 0.3576], ["N", 0.1667, 0.1667, 0.3576], ["N", 0.3333, 0.5, 0.3576], ["N", 0.5, 0.8333, 0.3576], ["N", 0.5, 0.3333, 0.3576], ["N", 0.6667, 0.6667, 0.3576], ["N", 0.8333, 1.0, 0.3576], ["N", 0.6667, 0.1667, 0.3576], ["N", 0.8333, 0.5, 0.3576], ["N", 0.0, 0.8333, 0.3576], ["N", 1.0, 0.3333, 0.3576], ["H", 0.3333, 1.0, 0.3361], ["H", 0.1667, 0.1667, 0.3361], ["H", 0.3333, 0.5, 0.3361], ["H", 0.5, 0.8333, 0.3361], ["H", 0.6667, 0.6667, 0.3361], ["H", 0.6667, 0.1667, 0.3361], ["H", 0.8333, 0.5, 0.3361], ["H", 0.0, 0.8333, 0.3361], ["H", 1.0, 0.3333, 0.3361], ["Ga", 0.9962, 0.491, 0.9989], ["Ga", 0.1626, 0.8235, 0.0018], ["Ga", 0.9982, 0.0033, 0.9989], ["Ga", 0.1746, 0.3332, 0.0005], ["Ga", 0.3325, 0.6593, 0.0033], ["Ga", 0.334, 0.1649, 0.996], ["Ga", 0.5059, 0.505, 0.0007], ["Ga", 0.67, 0.8336, 0.0007], ["Ga", 0.4917, 0.9897, 0.0004], ["Ga", 0.6685, 0.3354, 0.9988], ["Ga", 0.8353, 0.6664, 0.0], ["Ga", 0.8326, 0.1636, 0.9999], ["N", 0.1624, 0.6571, 0.0148], ["N", 0.3298, 0.9963, 0.0126], ["N", 0.1703, 0.1629, 0.0124], ["N", 0.3394, 0.4991, 0.016], ["N", 0.5029, 0.8323, 0.0134], ["N", 0.5002, 0.3326, 0.0118], ["N", 0.6703, 0.67, 0.0142], ["N", 0.8298, 0.9981, 0.0144], ["N", 0.661, 0.163, 0.0116], ["N", 0.8324, 0.498, 0.0136], ["N", 0.0021, 0.837, 0.0128], ["N", 0.0022, 0.3263, 0.0131], ["Ga", 0.1654, 0.6647, 0.0552], ["Ga", 0.3327, 0.0004, 0.0542], ["Ga", 0.1676, 0.166, 0.0537], ["Ga", 0.3341, 0.4995, 0.0558], ["Ga", 0.5011, 0.8336, 0.0549], ["Ga", 0.4997, 0.3329, 0.0537], ["Ga", 0.6671, 0.667, 0.0549], ["Ga", 0.8331, 0.9998, 0.0549], ["Ga", 0.6662, 0.1668, 0.054], ["Ga", 0.8334, 0.4998, 0.0544], ["Ga", 0.0, 0.8343, 0.0542], ["Ga", 0.0008, 0.3328, 0.0542], ["N", 0.0, 0.5, 0.068], ["N", 0.1667, 0.8333, 0.068], ["N", 0.0, 0.0, 0.068], ["N", 0.1667, 0.3333, 0.068], ["N", 0.3333, 0.6667, 0.068], ["N", 0.3333, 0.1667, 0.068], ["N", 0.5, 0.5, 0.068], ["N", 0.6667, 0.8333, 0.068], ["N", 0.5, 0.0, 0.068], ["N", 0.6667, 0.3333, 0.068], ["N", 0.8333, 0.6667, 0.068], ["N", 0.8333, 0.1667, 0.068], ["Ga", 0.0, 0.5, 0.1091], ["Ga", 0.1667, 0.8333, 0.1091], ["Ga", 0.0, 0.0, 0.1091], ["Ga", 0.1667, 0.3333, 0.1091], ["Ga", 0.3333, 0.6667, 0.1091], ["Ga", 0.3333, 0.1667, 0.1091], ["Ga", 0.5, 0.5, 0.1091], ["Ga", 0.6667, 0.8333, 0.1091], ["Ga", 0.5, 0.0, 0.1091], ["Ga", 0.6667, 0.3333, 0.1091], ["Ga", 0.8333, 0.6667, 0.1091], ["Ga", 0.8333, 0.1667, 0.1091], ["N", 0.1667, 0.6667, 0.1225], ["N", 0.3333, 1.0, 0.1225], ["N", 0.1667, 0.1667, 0.1225], ["N", 0.3333, 0.5, 0.1225], ["N", 0.5, 0.8333, 0.1225], ["N", 0.5, 0.3333, 0.1225], ["N", 0.6667, 0.6667, 0.1225], ["N", 0.8333, 1.0, 0.1225], ["N", 0.6667, 0.1667, 0.1225], ["N", 0.8333, 0.5, 0.1225], ["N", 0.0, 0.8333, 0.1225], ["N", 1.0, 0.3333, 0.1225], ["Ga", 0.1667, 0.6667, 0.1636], ["Ga", 0.3333, 1.0, 0.1636], ["Ga", 0.1667, 0.1667, 0.1636], ["Ga", 0.3333, 0.5, 0.1636], ["Ga", 0.5, 0.8333, 0.1636], ["Ga", 0.5, 0.3333, 0.1636], ["Ga", 0.6667, 0.6667, 0.1636], ["Ga", 0.8333, 1.0, 0.1636], ["Ga", 0.6667, 0.1667, 0.1636], ["Ga", 0.8333, 0.5, 0.1636], ["Ga", 0.0, 0.8333, 0.1636], ["Ga", 1.0, 0.3333, 0.1636], ["N", 0.0, 0.5, 0.177], ["N", 0.1667, 0.8333, 0.177], ["N", 0.0, 0.0, 0.177], ["N", 0.1667, 0.3333, 0.177], ["N", 0.3333, 0.6667, 0.177], ["N", 0.3333, 0.1667, 0.177], ["N", 0.5, 0.5, 0.177], ["N", 0.6667, 0.8333, 0.177], ["N", 0.5, 0.0, 0.177], ["N", 0.6667, 0.3333, 0.177], ["N", 0.8333, 0.6667, 0.177], ["N", 0.8333, 0.1667, 0.177], ["Ga", 0.0, 0.5, 0.2181], ["Ga", 0.1667, 0.8333, 0.2181], ["Ga", 0.0, 0.0, 0.2181], ["Ga", 0.1667, 0.3333, 0.2181], ["Ga", 0.3333, 0.6667, 0.2181], ["Ga", 0.3333, 0.1667, 0.2181], ["Ga", 0.5, 0.5, 0.2181], ["Ga", 0.6667, 0.8333, 0.2181], ["Ga", 0.5, 0.0, 0.2181], ["Ga", 0.6667, 0.3333, 0.2181], ["Ga", 0.8333, 0.6667, 0.2181], ["Ga", 0.8333, 0.1667, 0.2181], ["N", 0.1667, 0.6667, 0.2316], ["N", 0.3333, 1.0, 0.2316], ["N", 0.1667, 0.1667, 0.2316], ["N", 0.3333, 0.5, 0.2316], ["N", 0.5, 0.8333, 0.2316], ["N", 0.5, 0.3333, 0.2316], ["N", 0.6667, 0.6667, 0.2316], ["N", 0.8333, 1.0, 0.2316], ["N", 0.6667, 0.1667, 0.2316], ["N", 0.8333, 0.5, 0.2316], ["N", 0.0, 0.8333, 0.2316], ["N", 1.0, 0.3333, 0.2316], ["H", 0.3333, 1.0, 0.253], ["H", 0.1667, 0.1667, 0.253], ["H", 0.3333, 0.5, 0.253], ["H", 0.5, 0.8333, 0.253], ["H", 0.6667, 0.6667, 0.253], ["H", 0.6667, 0.1667, 0.253], ["H", 0.8333, 0.5, 0.253], ["H", 0.0, 0.8333, 0.253], ["H", 1.0, 0.3333, 0.253], ["Si", 0.4034, 0.0342, 0.7768], ["Si", 0.8421, 0.1841, 0.8904], ["O", 0.8464, 0.3058, 0.9098], ["O", 0.402, 0.4754, 0.7905], ["Al", 0.8308, 0.6575, 0.8897], ["Si", 0.2039, 0.7076, 0.6402], ["O", 0.4003, 0.8779, 0.7717], ["O", 0.7741, 0.0118, 0.7747], ["O", 0.9606, 0.4723, 0.7194], ["Al", 0.1134, 0.6423, 0.8936], ["O", 0.9675, 0.0614, 0.9645], ["Si", 0.8196, 0.5724, 0.7755], ["O", 0.906, 0.0682, 0.6988], ["O", 0.4615, 0.0768, 0.8096], ["O", 0.6378, 0.5729, 0.8274], ["O", 0.5025, 0.4883, 0.6291], ["Si", 0.359, 0.5199, 0.9515], ["Al", 0.995, 0.3622, 0.6408], ["Si", 0.1828, 0.1084, 0.7575], ["O", 0.5331, 0.5528, 0.7181], ["O", 0.8738, 0.4901, 0.6647], ["O", 0.1032, 0.2913, 0.6261], ["O", 0.7272, 0.135, 0.8661], ["Al", 0.8103, 0.3094, 0.9447], ["Al", 0.3141, 0.7468, 0.7441], ["O", 0.5366, 0.6959, 0.6739], ["Al", 0.5996, 0.0997, 0.84], ["Si", 0.2891, 0.7593, 0.9494], ["O", 0.4333, 0.0357, 0.6956], ["O", 0.7779, 0.1323, 0.9602], ["O", 0.2543, 0.03, 0.7761], ["O", 0.2029, 0.9951, 0.6763], ["O", 0.7071, 0.847, 0.9565], ["Si", 0.74, 0.9977, 0.7078], ["Si", 0.8412, 0.6138, 0.6594], ["Si", 0.7707, 0.0667, 0.807], ["Si", 0.7011, 0.6872, 0.9462], ["O", 0.3273, 0.0324, 0.9077], ["N", 0.689, 0.842, 0.7247], ["O", 0.1713, 0.382, 0.8226], ["O", 0.2901, 0.3801, 0.8701], ["Si", 0.596, 0.086, 0.6924], ["Al", 0.3587, 0.1272, 0.8316], ["Si", 0.0303, 0.2266, 0.6951], ["Al", 0.8456, 0.3684, 0.7945], ["O", 0.7322, 0.4936, 0.8684], ["O", 0.6852, 0.5661, 0.6729], ["O", 0.446, 0.3145, 0.6755], ["O", 0.6795, 0.225, 0.672], ["Al", 0.2651, 0.8885, 0.6931], ["O", 0.1513, 0.2123, 0.6743], ["O", 0.7934, 0.6484, 0.6283], ["Al", 0.0029, 0.7531, 0.9424], ["Al", 0.1441, 0.3929, 0.8586], ["O", 0.5084, 0.1401, 0.7549], ["O", 0.961, 0.3101, 0.7741], ["O", 0.0797, 0.9296, 0.9374], ["Si", 0.3265, 0.3672, 0.9016], ["Si", 0.1526, 0.1852, 0.6396], ["O", 0.4102, 0.7103, 0.7214], ["O", 0.72, 0.6822, 0.9127], ["N", 0.8356, 0.6827, 0.9615], ["Al", 0.9881, 0.1504, 0.7798], ["O", 0.9978, 0.233, 0.8742], ["N", 0.5319, 0.5389, 0.9586], ["O", 0.7236, 0.656, 0.7738], ["O", 0.4167, 0.9249, 0.9596], ["N", 0.3701, 0.1731, 0.956], ["Al", 0.2866, 0.1648, 0.6928], ["Al", 0.2889, 0.8368, 0.8459], ["O", 0.3351, 0.5003, 0.9182], ["O", 0.0928, 0.3111, 0.7232], ["O", 0.4473, 0.9504, 0.8648], ["O", 0.6752, 0.371, 0.7119], ["Al", 0.7228, 0.8343, 0.7623], ["O", 0.1801, 0.236, 0.7799], ["O", 0.1503, 0.7728, 0.8691], ["Al", 0.4436, 0.0704, 0.9395], ["N", 0.5912, 0.2969, 0.6255], ["O", 0.2547, 0.37, 0.9656], ["N", 0.2658, 0.1702, 0.7281], ["O", 0.8356, 0.25, 0.6237], ["O", 0.5633, 0.0106, 0.6268], ["O", 0.3343, 0.2601, 0.8229], ["N", 0.3081, 0.2153, 0.6277], ["Al", 0.8256, 0.367, 0.6933], ["O", 0.9254, 0.1065, 0.8153], ["O", 0.9491, 0.4363, 0.9631], ["Si", 0.7896, 0.5941, 0.837], ["Al", 0.0784, 0.8921, 0.6505], ["Si", 0.4633, 0.0719, 0.8869], ["Al", 0.6661, 0.2627, 0.7416], ["Al", 0.0482, 0.4118, 0.7439], ["N", 0.3388, 0.6525, 0.9639], ["O", 0.9731, 0.3142, 0.6762], ["O", 0.1468, 0.7565, 0.9637], ["N", 0.8555, 0.5394, 0.8102], ["O", 0.9505, 0.6819, 0.7565], ["N", 0.5017, 0.1927, 0.8599], ["N", 0.7178, 0.1454, 0.7197], ["O", 0.2538, 0.7346, 0.9172], ["Si", 0.8313, 0.0244, 0.9458], ["Al", 0.6619, 0.1891, 0.6366], ["O", 0.1601, 0.5895, 0.7536], ["N", 0.6269, 0.962, 0.6795], ["N", 0.3586, 0.7285, 0.6294], ["O", 0.6184, 0.958, 0.821], ["O", 0.0097, 0.0244, 0.7595], ["Si", 0.4715, 0.3281, 0.6401], ["Al", 0.5636, 0.3627, 0.8755], ["O", 0.9498, 0.7641, 0.6717], ["O", 0.3337, 0.7489, 0.8229], ["N", 0.477, 0.3618, 0.9071], ["O", 0.2231, 0.955, 0.8352], ["O", 0.0797, 0.5343, 0.6275], ["Al", 0.5711, 0.5967, 0.7964], ["Al", 0.0722, 0.8749, 0.8581], ["Al", 0.5789, 0.4469, 0.7], ["O", 0.1905, 0.2151, 0.9136], ["O", 0.0399, 0.019, 0.6311], ["Al", 0.5164, 0.3568, 0.9445], ["O", 0.6588, 0.3267, 0.9573], ["N", 0.1383, 0.8063, 0.6265], ["O", 0.2142, 0.7371, 0.6735], ["O", 0.6464, 0.7984, 0.6277], ["Al", 0.6234, 0.6488, 0.6473], ["O", 0.5702, 0.1124, 0.9135], ["O", 0.2063, 0.8029, 0.7258], ["Al", 0.0489, 0.6445, 0.735], ["Al", 0.22, 0.0834, 0.9281], ["Si", 0.2756, 0.3456, 0.806], ["O", 0.1131, 0.5131, 0.8744], ["Al", 0.0277, 0.1094, 0.893], ["O", 0.0831, 0.0082, 0.878], ["Al", 0.5339, 0.8448, 0.6485], ["Si", 0.541, 0.6991, 0.7094], ["N", 0.8583, 0.0598, 0.9114], ["N", 0.7616, 0.404, 0.7655], ["Al", 0.4739, 0.8222, 0.8015], ["N", 0.8909, 0.7411, 0.8551], ["O", 0.9663, 0.6527, 0.9104], ["O", 0.5691, 0.752, 0.7854], ["O", 0.747, 0.2042, 0.8118]]}, "structure_after_r2scan": {"lattice_angstrom": [[9.567, 5.524, 0.0], [-9.567, 5.524, 0.0], [0.0, 0.0, 47.624]], "sites_fractional": [["Ga", 0.0109, 0.5122, 0.5883], ["Ga", 0.1659, 0.8353, 0.5891], ["Ga", 1.0, 0.001, 0.5891], ["Ga", 0.1637, 0.335, 0.5869], ["Ga", 0.3409, 0.6791, 0.5918], ["Ga", 0.3315, 0.1711, 0.5895], ["Ga", 0.4979, 0.5011, 0.5885], ["Ga", 0.6652, 0.8327, 0.5896], ["Ga", 0.5027, 0.9989, 0.5898], ["Ga", 0.656, 0.3351, 0.5888], ["Ga", 0.8314, 0.6661, 0.5901], ["Ga", 0.8324, 0.178, 0.5874], ["N", 0.1734, 0.6736, 0.5744], ["N", 0.336, 0.0051, 0.5771], ["N", 0.162, 0.1667, 0.575], ["N", 0.332, 0.5045, 0.5774], ["N", 0.5052, 0.837, 0.5747], ["N", 0.4931, 0.337, 0.5738], ["N", 0.6663, 0.6666, 0.5758], ["N", 0.8338, 0.0058, 0.5782], ["N", 0.6637, 0.1707, 0.5747], ["N", 0.8349, 0.501, 0.5774], ["N", 0.9951, 0.8346, 0.576], ["N", 0.0019, 0.341, 0.5746], ["Ga", 0.1684, 0.6677, 0.5344], ["Ga", 0.3344, 0.0009, 0.5354], ["Ga", 0.1664, 0.1663, 0.5342], ["Ga", 0.3338, 0.5018, 0.5352], ["Ga", 0.5002, 0.8337, 0.5346], ["Ga", 0.4989, 0.3337, 0.5339], ["Ga", 0.6667, 0.6665, 0.5348], ["Ga", 0.8331, 0.0003, 0.5353], ["Ga", 0.6652, 0.1667, 0.5344], ["Ga", 0.8336, 0.5, 0.5353], ["Ga", 0.9992, 0.8331, 0.5348], ["Ga", 0.0002, 0.3348, 0.5339], ["N", 0.0, 0.5, 0.5212], ["N", 0.1667, 0.8333, 0.5212], ["N", 0.0, 0.0, 0.5212], ["N", 0.1667, 0.3333, 0.5212], ["N", 0.3333, 0.6667, 0.5212], ["N", 0.3333, 0.1667, 0.5212], ["N", 0.5, 0.5, 0.5212], ["N", 0.6667, 0.8333, 0.5212], ["N", 0.5, 0.0, 0.5212], ["N", 0.6667, 0.3333, 0.5212], ["N", 0.8333, 0.6667, 0.5212], ["N", 0.8333, 0.1667, 0.5212], ["Ga", 0.0, 0.5, 0.4801], ["Ga", 0.1667, 0.8333, 0.4801], ["Ga", 0.0, 0.0, 0.4801], ["Ga", 0.1667, 0.3333, 0.4801], ["Ga", 0.3333, 0.6667, 0.4801], ["Ga", 0.3333, 0.1667, 0.4801], ["Ga", 0.5, 0.5, 0.4801], ["Ga", 0.6667, 0.8333, 0.4801], ["Ga", 0.5, 0.0, 0.4801], ["Ga", 0.6667, 0.3333, 0.4801], ["Ga", 0.8333, 0.6667, 0.4801], ["Ga", 0.8333, 0.1667, 0.4801], ["N", 0.1667, 0.6667, 0.4666], ["N", 0.3333, 1.0, 0.4666], ["N", 0.1667, 0.1667, 0.4666], ["N", 0.3333, 0.5, 0.4666], ["N", 0.5, 0.8333, 0.4666], ["N", 0.5, 0.3333, 0.4666], ["N", 0.6667, 0.6667, 0.4666], ["N", 0.8333, 1.0, 0.4666], ["N", 0.6667, 0.1667, 0.4666], ["N", 0.8333, 0.5, 0.4666], ["N", 0.0, 0.8333, 0.4666], ["N", 1.0, 0.3333, 0.4666], ["Ga", 0.1667, 0.6667, 0.4255], ["Ga", 0.3333, 1.0, 0.4255], ["Ga", 0.1667, 0.1667, 0.4255], ["Ga", 0.3333, 0.5, 0.4255], ["Ga", 0.5, 0.8333, 0.4255], ["Ga", 0.5, 0.3333, 0.4255], ["Ga", 0.6667, 0.6667, 0.4255], ["Ga", 0.8333, 1.0, 0.4255], ["Ga", 0.6667, 0.1667, 0.4255], ["Ga", 0.8333, 0.5, 0.4255], ["Ga", 0.0, 0.8333, 0.4255], ["Ga", 1.0, 0.3333, 0.4255], ["N", 0.0, 0.5, 0.4121], ["N", 0.1667, 0.8333, 0.4121], ["N", 0.0, 0.0, 0.4121], ["N", 0.1667, 0.3333, 0.4121], ["N", 0.3333, 0.6667, 0.4121], ["N", 0.3333, 0.1667, 0.4121], ["N", 0.5, 0.5, 0.4121], ["N", 0.6667, 0.8333, 0.4121], ["N", 0.5, 0.0, 0.4121], ["N", 0.6667, 0.3333, 0.4121], ["N", 0.8333, 0.6667, 0.4121], ["N", 0.8333, 0.1667, 0.4121], ["Ga", 0.0, 0.5, 0.371], ["Ga", 0.1667, 0.8333, 0.371], ["Ga", 0.0, 0.0, 0.371], ["Ga", 0.1667, 0.3333, 0.371], ["Ga", 0.3333, 0.6667, 0.371], ["Ga", 0.3333, 0.1667, 0.371], ["Ga", 0.5, 0.5, 0.371], ["Ga", 0.6667, 0.8333, 0.371], ["Ga", 0.5, 0.0, 0.371], ["Ga", 0.6667, 0.3333, 0.371], ["Ga", 0.8333, 0.6667, 0.371], ["Ga", 0.8333, 0.1667, 0.371], ["N", 0.1667, 0.6667, 0.3576], ["N", 0.3333, 1.0, 0.3576], ["N", 0.1667, 0.1667, 0.3576], ["N", 0.3333, 0.5, 0.3576], ["N", 0.5, 0.8333, 0.3576], ["N", 0.5, 0.3333, 0.3576], ["N", 0.6667, 0.6667, 0.3576], ["N", 0.8333, 1.0, 0.3576], ["N", 0.6667, 0.1667, 0.3576], ["N", 0.8333, 0.5, 0.3576], ["N", 0.0, 0.8333, 0.3576], ["N", 1.0, 0.3333, 0.3576], ["H", 0.3333, 1.0, 0.3361], ["H", 0.1667, 0.1667, 0.3361], ["H", 0.3333, 0.5, 0.3361], ["H", 0.5, 0.8333, 0.3361], ["H", 0.6667, 0.6667, 0.3361], ["H", 0.6667, 0.1667, 0.3361], ["H", 0.8333, 0.5, 0.3361], ["H", 0.0, 0.8333, 0.3361], ["H", 1.0, 0.3333, 0.3361], ["Ga", 0.997, 0.4898, 0.999], ["Ga", 0.1623, 0.8209, 0.0014], ["Ga", 0.9993, 0.0009, 0.9982], ["Ga", 0.1741, 0.3308, 0.0005], ["Ga", 0.3328, 0.6571, 0.0033], ["Ga", 0.3337, 0.1624, 0.9949], ["Ga", 0.5053, 0.5024, 0.0006], ["Ga", 0.67, 0.8321, 0.0006], ["Ga", 0.4912, 0.9881, 0.0004], ["Ga", 0.669, 0.3343, 0.9986], ["Ga", 0.8344, 0.6643, 0.0003], ["Ga", 0.8325, 0.1621, 1.0], ["N", 0.1635, 0.6555, 0.0151], ["N", 0.329, 0.994, 0.0124], ["N", 0.1702, 0.1608, 0.0122], ["N", 0.3394, 0.4968, 0.016], ["N", 0.5029, 0.8311, 0.0135], ["N", 0.5004, 0.3306, 0.0118], ["N", 0.6693, 0.6682, 0.0143], ["N", 0.8308, 0.9968, 0.0142], ["N", 0.6611, 0.1617, 0.0117], ["N", 0.8331, 0.4966, 0.0137], ["N", 0.0022, 0.8348, 0.0128], ["N", 0.0024, 0.3246, 0.0133], ["Ga", 0.1653, 0.6646, 0.0552], ["Ga", 0.3324, 0.0003, 0.0539], ["Ga", 0.1676, 0.1656, 0.0534], ["Ga", 0.3341, 0.4992, 0.0557], ["Ga", 0.5012, 0.8337, 0.0548], ["Ga", 0.4996, 0.3325, 0.0534], ["Ga", 0.6668, 0.6668, 0.0548], ["Ga", 0.8333, 0.9998, 0.0547], ["Ga", 0.666, 0.1666, 0.0538], ["Ga", 0.8333, 0.4995, 0.0543], ["Ga", 0.0001, 0.8343, 0.054], ["Ga", 0.0009, 0.3326, 0.0541], ["N", 0.0, 0.5, 0.068], ["N", 0.1667, 0.8333, 0.068], ["N", 0.0, 0.0, 0.068], ["N", 0.1667, 0.3333, 0.068], ["N", 0.3333, 0.6667, 0.068], ["N", 0.3333, 0.1667, 0.068], ["N", 0.5, 0.5, 0.068], ["N", 0.6667, 0.8333, 0.068], ["N", 0.5, 0.0, 0.068], ["N", 0.6667, 0.3333, 0.068], ["N", 0.8333, 0.6667, 0.068], ["N", 0.8333, 0.1667, 0.068], ["Ga", 0.0, 0.5, 0.1091], ["Ga", 0.1667, 0.8333, 0.1091], ["Ga", 0.0, 0.0, 0.1091], ["Ga", 0.1667, 0.3333, 0.1091], ["Ga", 0.3333, 0.6667, 0.1091], ["Ga", 0.3333, 0.1667, 0.1091], ["Ga", 0.5, 0.5, 0.1091], ["Ga", 0.6667, 0.8333, 0.1091], ["Ga", 0.5, 0.0, 0.1091], ["Ga", 0.6667, 0.3333, 0.1091], ["Ga", 0.8333, 0.6667, 0.1091], ["Ga", 0.8333, 0.1667, 0.1091], ["N", 0.1667, 0.6667, 0.1225], ["N", 0.3333, 1.0, 0.1225], ["N", 0.1667, 0.1667, 0.1225], ["N", 0.3333, 0.5, 0.1225], ["N", 0.5, 0.8333, 0.1225], ["N", 0.5, 0.3333, 0.1225], ["N", 0.6667, 0.6667, 0.1225], ["N", 0.8333, 1.0, 0.1225], ["N", 0.6667, 0.1667, 0.1225], ["N", 0.8333, 0.5, 0.1225], ["N", 0.0, 0.8333, 0.1225], ["N", 1.0, 0.3333, 0.1225], ["Ga", 0.1667, 0.6667, 0.1636], ["Ga", 0.3333, 1.0, 0.1636], ["Ga", 0.1667, 0.1667, 0.1636], ["Ga", 0.3333, 0.5, 0.1636], ["Ga", 0.5, 0.8333, 0.1636], ["Ga", 0.5, 0.3333, 0.1636], ["Ga", 0.6667, 0.6667, 0.1636], ["Ga", 0.8333, 1.0, 0.1636], ["Ga", 0.6667, 0.1667, 0.1636], ["Ga", 0.8333, 0.5, 0.1636], ["Ga", 0.0, 0.8333, 0.1636], ["Ga", 1.0, 0.3333, 0.1636], ["N", 0.0, 0.5, 0.177], ["N", 0.1667, 0.8333, 0.177], ["N", 0.0, 0.0, 0.177], ["N", 0.1667, 0.3333, 0.177], ["N", 0.3333, 0.6667, 0.177], ["N", 0.3333, 0.1667, 0.177], ["N", 0.5, 0.5, 0.177], ["N", 0.6667, 0.8333, 0.177], ["N", 0.5, 0.0, 0.177], ["N", 0.6667, 0.3333, 0.177], ["N", 0.8333, 0.6667, 0.177], ["N", 0.8333, 0.1667, 0.177], ["Ga", 0.0, 0.5, 0.2181], ["Ga", 0.1667, 0.8333, 0.2181], ["Ga", 0.0, 0.0, 0.2181], ["Ga", 0.1667, 0.3333, 0.2181], ["Ga", 0.3333, 0.6667, 0.2181], ["Ga", 0.3333, 0.1667, 0.2181], ["Ga", 0.5, 0.5, 0.2181], ["Ga", 0.6667, 0.8333, 0.2181], ["Ga", 0.5, 0.0, 0.2181], ["Ga", 0.6667, 0.3333, 0.2181], ["Ga", 0.8333, 0.6667, 0.2181], ["Ga", 0.8333, 0.1667, 0.2181], ["N", 0.1667, 0.6667, 0.2316], ["N", 0.3333, 1.0, 0.2316], ["N", 0.1667, 0.1667, 0.2316], ["N", 0.3333, 0.5, 0.2316], ["N", 0.5, 0.8333, 0.2316], ["N", 0.5, 0.3333, 0.2316], ["N", 0.6667, 0.6667, 0.2316], ["N", 0.8333, 1.0, 0.2316], ["N", 0.6667, 0.1667, 0.2316], ["N", 0.8333, 0.5, 0.2316], ["N", 0.0, 0.8333, 0.2316], ["N", 1.0, 0.3333, 0.2316], ["H", 0.3333, 1.0, 0.253], ["H", 0.1667, 0.1667, 0.253], ["H", 0.3333, 0.5, 0.253], ["H", 0.5, 0.8333, 0.253], ["H", 0.6667, 0.6667, 0.253], ["H", 0.6667, 0.1667, 0.253], ["H", 0.8333, 0.5, 0.253], ["H", 0.0, 0.8333, 0.253], ["H", 1.0, 0.3333, 0.253], ["Si", 0.4023, 0.0293, 0.7771], ["Si", 0.8402, 0.179, 0.8907], ["O", 0.8468, 0.3019, 0.91], ["O", 0.4034, 0.4748, 0.791], ["Al", 0.829, 0.6571, 0.8902], ["Si", 0.204, 0.7057, 0.6407], ["O", 0.3999, 0.874, 0.7718], ["O", 0.7742, 0.0068, 0.775], ["O", 0.9608, 0.4687, 0.7197], ["Al", 0.1094, 0.6341, 0.8937], ["O", 0.9643, 0.0563, 0.9641], ["Si", 0.8203, 0.5694, 0.7764], ["O", 0.9068, 0.0648, 0.6995], ["O", 0.4581, 0.0685, 0.8102], ["O", 0.6414, 0.5785, 0.8283], ["O", 0.5035, 0.4857, 0.6294], ["Si", 0.3588, 0.516, 0.9514], ["Al", 0.9941, 0.3608, 0.6417], ["Si", 0.1847, 0.1063, 0.7576], ["O", 0.5331, 0.5495, 0.7182], ["O", 0.8747, 0.4865, 0.6648], ["O", 0.1019, 0.2883, 0.6264], ["O", 0.7258, 0.1297, 0.8666], ["Al", 0.8076, 0.3036, 0.9448], ["Al", 0.3137, 0.7416, 0.7444], ["O", 0.5393, 0.6946, 0.6742], ["Al", 0.6009, 0.0956, 0.8402], ["Si", 0.2847, 0.7507, 0.9495], ["O", 0.4342, 0.0314, 0.6957], ["O", 0.7737, 0.1266, 0.9606], ["O", 0.2531, 0.0246, 0.7764], ["O", 0.2029, 0.9918, 0.6767], ["O", 0.705, 0.8427, 0.9571], ["Si", 0.7404, 0.9943, 0.7086], ["Si", 0.8404, 0.6096, 0.6598], ["Si", 0.7704, 0.0626, 0.8071], ["Si", 0.699, 0.6828, 0.9465], ["O", 0.3272, 0.0236, 0.9067], ["N", 0.6888, 0.8381, 0.7252], ["O", 0.1714, 0.3766, 0.8229], ["O", 0.2855, 0.3717, 0.8705], ["Si", 0.5977, 0.0836, 0.693], ["Al", 0.3637, 0.1278, 0.8322], ["Si", 0.0302, 0.2233, 0.6958], ["Al", 0.8464, 0.3675, 0.7958], ["O", 0.7344, 0.4953, 0.8688], ["O", 0.6839, 0.5596, 0.6732], ["O", 0.4445, 0.3103, 0.6758], ["O", 0.6806, 0.2228, 0.6725], ["Al", 0.2656, 0.8861, 0.694], ["O", 0.1503, 0.2081, 0.6746], ["O", 0.7932, 0.6461, 0.6288], ["Al", 0.0018, 0.745, 0.9435], ["Al", 0.1414, 0.3859, 0.8587], ["O", 0.5106, 0.1371, 0.7559], ["O", 0.9621, 0.3055, 0.775], ["O", 0.0933, 0.9243, 0.9435], ["Si", 0.3258, 0.363, 0.9019], ["Si", 0.152, 0.1825, 0.64], ["O", 0.4095, 0.7069, 0.7213], ["O", 0.7193, 0.6828, 0.9131], ["N", 0.8328, 0.677, 0.9617], ["Al", 0.9906, 0.1478, 0.7806], ["O", 0.9957, 0.2243, 0.8744], ["N", 0.5308, 0.5348, 0.9587], ["O", 0.7239, 0.6545, 0.7743], ["O", 0.4086, 0.917, 0.9596], ["N", 0.37, 0.1697, 0.9552], ["Al", 0.2848, 0.1605, 0.6934], ["Al", 0.2887, 0.8367, 0.8465], ["O", 0.3352, 0.4972, 0.9182], ["O", 0.0939, 0.3099, 0.7236], ["O", 0.4493, 0.9472, 0.865], ["O", 0.6742, 0.3662, 0.7124], ["Al", 0.7213, 0.8288, 0.7628], ["O", 0.1831, 0.2323, 0.7807], ["O", 0.1496, 0.7657, 0.8694], ["Al", 0.4355, 0.0617, 0.9392], ["N", 0.5895, 0.2922, 0.6259], ["O", 0.2527, 0.3675, 0.9657], ["N", 0.2703, 0.1712, 0.7286], ["O", 0.836, 0.2494, 0.624], ["O", 0.5657, 0.0087, 0.6268], ["O", 0.3421, 0.2624, 0.8234], ["N", 0.3076, 0.2142, 0.6278], ["Al", 0.8253, 0.3647, 0.6941], ["O", 0.9247, 0.1017, 0.8158], ["O", 0.946, 0.4274, 0.9637], ["Si", 0.7937, 0.5988, 0.8376], ["Al", 0.0775, 0.8883, 0.6512], ["Si", 0.4677, 0.0697, 0.8868], ["Al", 0.6678, 0.2604, 0.7426], ["Al", 0.0467, 0.4071, 0.7448], ["N", 0.3401, 0.6487, 0.964], ["O", 0.9728, 0.3094, 0.6765], ["O", 0.1397, 0.7372, 0.9645], ["N", 0.8559, 0.539, 0.8112], ["O", 0.9496, 0.6789, 0.7569], ["N", 0.5073, 0.192, 0.8602], ["N", 0.7187, 0.1426, 0.7202], ["O", 0.2488, 0.7254, 0.9175], ["Si", 0.8269, 0.0194, 0.9461], ["Al", 0.6623, 0.186, 0.6373], ["O", 0.1597, 0.5853, 0.7541], ["N", 0.6294, 0.9606, 0.6798], ["N", 0.359, 0.7275, 0.6299], ["O", 0.6184, 0.9543, 0.8212], ["O", 0.0122, 0.0237, 0.7598], ["Si", 0.4708, 0.3249, 0.6406], ["Al", 0.5653, 0.3625, 0.8752], ["O", 0.9477, 0.7605, 0.6721], ["O", 0.3311, 0.7488, 0.823], ["N", 0.4769, 0.3587, 0.9067], ["O", 0.2238, 0.9617, 0.839], ["O", 0.081, 0.5318, 0.6276], ["Al", 0.5726, 0.5963, 0.7971], ["Al", 0.0739, 0.8728, 0.8617], ["Al", 0.5766, 0.4408, 0.7008], ["O", 0.1892, 0.2135, 0.9147], ["O", 0.0402, 0.0164, 0.6313], ["Al", 0.5152, 0.3506, 0.9441], ["O", 0.6614, 0.328, 0.9575], ["N", 0.1365, 0.8027, 0.6268], ["O", 0.2121, 0.7351, 0.6739], ["O", 0.6457, 0.794, 0.6278], ["Al", 0.6245, 0.6457, 0.6479], ["O", 0.5692, 0.1084, 0.9143], ["O", 0.2059, 0.7985, 0.7263], ["Al", 0.048, 0.6401, 0.7358], ["Al", 0.2064, 0.0641, 0.9239], ["Si", 0.2783, 0.3436, 0.8064], ["O", 0.1068, 0.5032, 0.8747], ["Al", 0.0256, 0.1077, 0.895], ["O", 0.0823, 0.9907, 0.8878], ["Al", 0.5356, 0.8413, 0.6494], ["Si", 0.5419, 0.6965, 0.7099], ["N", 0.8543, 0.0548, 0.9118], ["N", 0.765, 0.4014, 0.7663], ["Al", 0.4725, 0.8193, 0.802], ["N", 0.8931, 0.746, 0.8563], ["O", 0.9653, 0.6513, 0.9107], ["O", 0.5674, 0.7492, 0.7857], ["O", 0.7472, 0.2007, 0.8124]]}, "definitions": "The barrier for holes is the channel's valence edge less the insulator's, and that for electrons is the insulator's conduction edge less the channel's. By our own rule, the glass's valence edge passes over one filled level for every 20 anions, which in oxides usually puts it 0.2 to 0.7 eV under the highest, and with nitrogen can put it further. Its conduction edge passes over up to as many empty levels that are spread over fewer than ten atoms.", "run_times": ["r²SCAN and HSE06 on the channel's crystal (4 atoms): 11 s on 16 vCPUs (Intel Xeon).", "melt, quench and vibrations of the glass with PET-MAD, 6 runs (122 atoms): 1,473 to 1,569 s each on 4 vCPUs (Intel Xeon).", "r²SCAN relaxation of the glass in the DFT code, 6 runs (122 atoms): 117 to 403 s each on 16 vCPUs (AMD EPYC, Intel Xeon).", "levels of the glass in the DFT code, once with HSE06 and twice with dielectric-dependent PBE0, 6 runs (122 atoms): 204 to 504 s each on 16 vCPUs (Intel Xeon).", "melt and quench of the insulator on the channel with PET-MAD, 10 runs (311 atoms): 795 to 2,153 s each on 16 vCPUs (AMD EPYC, Intel Xeon).", "r²SCAN relaxation of the stack in the DFT code, 10 runs (401 atoms): 369 to 894 s each on 16 vCPUs (AMD EPYC, Intel Xeon)."]}